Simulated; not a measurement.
{"formula": "C6H14ClNO6", "space_group": "P2_1", "property": "effective masses", "method": {"name": "r²SCAN+rVV10 without spin–orbit coupling or phonons, as the bare bands' conductivity masses, averaged over each edge's carriers at 300 K", "program": "The DFT code and BoltzTraP2 26.3.1"}, "notes": ["A carrier's mass is the harmonic mean over directions.", "The distance to the next band is the least at one k-point, among the states within 0.1 eV of the edge.", "A density-of-states mass gives the effective density of states at 300 K, and can lie under the conductivity mass where a band isn't parabolic.", "Values are capped at 50 mₑ. A heavier mass is only rough, and the interpolation's noise can make it far too light.", "Coordinates of k are in the reciprocal axes of the conventional cell.", "The remaining notes are on the crystal's structure and ground state.", "In a crystal of molecules, the gap in r²SCAN+rVV10 was typically 35 to 45% narrower than by G₀W₀ in our tests."], "caution": "The crystal's structure or ground state is in some doubt; see the notes after the results.", "structure": {"cell": {"a": 5.304, "b": 8.784, "c": 10.415, "beta": 90.73}, "sites": [["C", "2a", -0.0274, 0.0334, 0.0555], ["C", "2a", -0.0006, 0.998, 0.819], ["C", "2a", 0.1528, 0.9651, 0.6986], ["C", "2a", 0.1509, 1, 0.9452], ["C", "2a", 0.211, 0.7975, 0.6841], ["C", "2a", 0.358, 0.1201, 0.9423], ["H", "2a", 0.0846, 0.611, 0.194], ["H", "2a", 0.0996, 0.6497, 0.9533], ["H", "2a", 0.0315, 0.6269, 0.4147], ["H", "2a", 0.1094, -0.0065, 0.5013], ["H", "2a", 0.0694, 1.0227, 0.148], ["H", "2a", 0.1561, 0.4161, 0.1758], ["H", "2a", 0.1611, 0.4558, 0.4282], ["H", "2a", 0.1897, 0.4572, 0.9448], ["H", "2a", 0.2375, 0.8881, 0.9612], ["H", "2a", 0.3268, 0.0307, 0.6987], ["H", "2a", 0.2789, 0.2301, 0.9136], ["H", "2a", 0.4439, 0.1333, 0.0372], ["H", "2a", 0.445, 0.6468, 0.7396], ["H", "2a", 0.5081, 0.0925, 0.8758], ["O", "2a", 0.0756, 0.711, 0.624], ["O", "2a", 0.188, 0.3207, 0.6477], ["O", "2a", 0.3959, 0.7222, 0.3526], ["O", "2a", 0.4191, 0.7583, 0.7468], ["O", "2a", 0.4992, 0.9391, 0.4778], ["O", "2a", 0.5215, 0.4566, 0.7491], ["N", "2a", 0.007, 0.0127, 0.5824], ["Cl", "2a", 0.4528, 0.3584, 0.642]], "relaxed_in": "r²SCAN+rVV10", "starting_structure": "a measured one from the Crystallography Open Database"}, "values": {"electron_mass_mₑ": 15, "electron_masses_by_direction_mₑ": {"along b": 8.3, "along a": 12, "along c": "over 50"}, "electron_density_of_states_mass_mₑ": 11, "effective_density_of_conduction_states_at_300_K_per_cm3": 8.7e+20, "conduction_bottom_at": "zone-boundary point k = (0.5, 0, 0)", "distance_to_the_next_conduction_band_eV": 0.0, "hole_mass_mₑ": 22, "hole_masses_by_direction_mₑ": {"normal to the bc plane": 9.6, "along b": "over 50", "along c": "over 50"}, "hole_density_of_states_mass_mₑ": 13, "effective_density_of_valence_states_at_300_K_per_cm3": 1.2e+21, "valence_top_at": "Γ", "distance_to_the_next_valence_band_eV": 0.0}, "ground_state": {"method": "r²SCAN+rVV10", "program": "dft", "energy_above_hull_meV_per_atom": 428, "magnetic_order": "none"}, "notes_on_the_results": {"notes": ["Electrons, whose edge lies at the zone-boundary point k = (0.5, 0, 0): 8.35 mₑ along b, 12.2 along a and 510 along c, with a harmonic mean of 14.7. Their density-of-states mass, with all bands and valleys, is 10.6 mₑ. At the edge's own wavevector, the next band lies 0.13 eV higher. Among the states within 0.1 eV of the edge, that vertical distance falls to zero.", "Holes, whose edge lies at Γ: 9.57 mₑ normal to the bc plane, 50 along b and 92 along c, with a harmonic mean of 22.2. Their density-of-states mass, with all bands and valleys, is 12.9 mₑ. At the edge's own wavevector, the next band lies 0.04 eV lower. Among the states within 0.1 eV of the edge, that vertical distance falls to zero.", "The remaining notes are on the crystal's structure and ground state.", "The crystal's relaxation moved far from the starting structure.", "Its volume ends 8% smaller than in the measured structure from which it began. The calculation leaves out thermal and zero-point expansion."], "on_the_method": {"known_error": "We have no test on crystals of molecules or on bands as narrow as its electrons' and holes', whose masses depend strongly on the functional, and whose real carriers often hop as small polarons."}}, "run_times": {"this_property": ["r²SCAN+rVV10 single point with band energies, 4 runs (56 atoms, 24 k-points): from 39 s (bands at 38 k-points) to 2.1 min (bands at 320 k-points) on 16 vCPUs, summing to 5.3 min.", "BoltzTraP2, band interpolation and Boltzmann transport (56 atoms, 10 bands, 176 irreducible k-points): 3 s on 4 vCPUs (AMD EPYC).", "Together these used 85 vCPU-minutes."]}}